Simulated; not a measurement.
{"step": "(EtCp)* + O* → cyclo[C(CHCH3)CHCHCHCH]* + OH*", "abbreviations": {"EtCp": "ethylcyclopentadienyl, C7H9"}, "face": "Ni(111)", "about": "Part of a network of reactions for the thermal atomic layer deposition of Ni on itself. The slab was cut from the crystal at rev-vdW-DF2's lattice (a = 3.497 Å), and is 6.1 Å thick, with its lowest 50% of atoms held. It's a magnet in rev-vdW-DF2, with up to 0.7 μB on an atom, and the learned potentials that proposed its structures take no spin. In rev-vdW-DF2's tests of this slab with Cl, CO and an adatom, a finer k-mesh than the energies' moved an energy of adsorption by up to 0.01 eV (0.8%), a wider cell (where the site was the same) by 0.007 eV (0.4%), and more held layers by 0.01 eV (0.6%), where the percentages are of those energies' mean size. r²SCAN+rVV10 makes the clean slab a stronger magnet than rev-vdW-DF2 does (0.81 μB an atom against 0.65), and can stand apart on it: counted from CH₄ and H₂, it puts a C atom 0.48 eV higher, against at most 0.13 on the pure metals without spin.", "method": "Plane-wave PAW DFT in our DFT code. rev-vdW-DF2 made the structures and vibrations, from starts that learned potentials proposed, and r²SCAN+rVV10, optB88-vdW and RPBE are single points on those structures. optB88-vdW is close kin to rev-vdW-DF2, so their agreement shows little, and RPBE has no dispersion, so it binds large fragments too weakly. A star marks what is adsorbed. Each fragment is alone in its cell on a clean face, where a film that grows is crowded and rough. Energies are electronic, with no zero-point energy unless they say so. The slab is Ni64, with its lowest 32 atoms held, in a cell of 0.85 nm² by 25 Å, with a dipole correction. Its k-mesh is 2×2 shifted for structures and 3×3 shifted for energies, which are extrapolated from a Gaussian smearing of 0.2 eV. Each energy had a search for lower electronic states. rev-vdW-DF2's also tested for a magnet, and the other methods have spin only where it found one. Wavenumbers are with the slab held still, so by the reduced mass the stretch of a bond to one of its atoms is too low, by up to about half where that atom is much the lighter. Reactants and products are each at their lowest found, and apart, from runs that aren't among those timed here. Atoms count as bonded within 1.22 times the sum of their covalent radii plus 0.1 Å, and hollows of different stacking aren't told apart.", "search": "The learned potential PET-MAD began 18 scans and 40 guesses with the bonds half made, and refined the lowest, which it also tried at 24 other places. Another learned potential climbed from 32 copies of the lowest tops. DFT tried 4 of the lowest paths, and a lower one may exist. Moves between sites and conformers are taken to be faster than the step. One calculator jumped between all these structures, which is the likely cause of any warning on its trajectory's energy.", "known_errors": ["Against 15 barriers of small molecules on Ru, Rh, Ir and NiAl, derived from measurements (three are those of functionals that match molecular beams, one of them RPBE), the mean absolute error was 0.41 eV (46% of the mean size) in rev-vdW-DF2, 0.50 (55%) in r²SCAN+rVV10, 0.35 (39%) in optB88-vdW and 0.16 (18%) in RPBE. On average rev-vdW-DF2 put the 7 from the gas 0.56 eV (77%) too low, the 5 splittings on the surface 0.29 eV (31%) too low and the 3 recombinations 0.28 eV (22%) too high. In rev-vdW-DF2, 29 differences between them of over 0.2 eV (0.87 on average) were 58% off, and 86% had the right sign. So rev-vdW-DF2 missed our pass mark (0.2 eV and 25%, with differences under 50% off and 85% right in sign). RPBE met it. Trends between faces are barely tested. No measured case had a halogen, a precursor or a large ligand, or was on Mo or a silicide.", "A random 162 steps were searched again on PET-MAD alone, about three times as hard and from another seed. In rev-vdW-DF2 its top was over 0.1 eV lower (about 14% of a typical barrier) in 24, and that much higher in 11. Only 10 of the lower ones were converged saddles that lead to the products, and those were at most 0.5 eV lower.", "As a test of the program alone, VASP made r²SCAN+rVV10 single points on the same structures for 1099 steps of smaller fragments without spin. Its barriers differed from our DFT code's by a mean 0.004 eV (0.6% of their mean size), and by at most 0.03."], "outcome": "The top is a saddle that was converged on DFT's forces, with a negative curvature along its mode. DFT relaxations from its two sides gave the structures before and after it. Those could stop at 0.05 eV/Å, so either may be a shelf and no true minimum.", "top_above_the_reactants_eV": {"rev-vdW-DF2": 0.98, "r²SCAN+rVV10": 0.84, "optB88-vdW": 0.98, "RPBE": 1.08, "range": "0.24 eV, 25% of their mean size (0.14 eV without RPBE)"}, "reaction_energy_eV": {"rev-vdW-DF2": -0.07, "r²SCAN+rVV10": -0.24, "optB88-vdW": -0.07, "RPBE": 0.22, "range": "0.46 eV, 307% of their mean size (0.17 eV without RPBE)", "signs": "differ, but only by RPBE's"}, "rates": {"about": "By transition-state theory, at kT/h over the highest in free energy of the top and the two sides, with no tunnelling, diffusion or count of equivalent paths. Where two fragments meet, a constant is per site, and is to be multiplied by both coverages. The adsorbate's atoms vibrate harmonically on a rigid slab, with imaginary modes and those under 50 cm⁻¹ raised to that, which understates the entropy of what is loosely bound.", "°C": [200, 300, 400], "forward": {"rev-vdW-DF2_zero_point_change_to_the_top_eV": -0.17, "rev-vdW-DF2_prefactor_over_the_top_at_300_°C_per_s": "3.7e+12", "log10_rate_constant_per_s": {"rev-vdW-DF2": [3.8, 5.4, 6.5], "r²SCAN+rVV10": [5.4, 6.7, 7.6], "optB88-vdW": [3.9, 5.4, 6.6], "RPBE": [2.9, 4.6, 5.8], "range": [2.5, 2.1, 1.8], "range_without_RPBE": [1.6, 1.3, 1.1]}}, "backward": {"rev-vdW-DF2_zero_point_change_to_the_top_eV": -0.12, "rev-vdW-DF2_prefactor_over_the_top_at_300_°C_per_s": "6.5e+12", "log10_rate_constant_per_s": {"rev-vdW-DF2": [2.8, 4.6, 5.8], "r²SCAN+rVV10": [2.6, 4.4, 5.7], "optB88-vdW": [3.0, 4.7, 5.9], "RPBE": [5.0, 6.3, 7.3], "range": [2.4, 1.9, 1.6], "range_without_RPBE": [0.4, 0.3, 0.2]}}}, "in_rev-vdW-DF2": {"apart": {"(EtCp)*": "C to 1 Ni (×5)", "O*": "O to 3 Ni", "cyclo[C(CHCH3)CHCHCHCH]*": "C to 1 Ni (×5)", "OH*": "O to 3 Ni"}, "along_the_path": {"before": {"eV_against_the_top_on_the_structures_mesh": -1.0, "parting_C5–H6_Å": 1.1, "forming_H6–O17_Å": 2.35, "bonded": "C to 1 Ni (×5); O to 3 Ni"}, "top": {"eV_against_the_top_on_the_structures_mesh": 0.0, "parting_C5–H6_Å": 1.44, "forming_H6–O17_Å": 1.14, "bonded": "C to 1 Ni (×3); C to 2 Ni; O to 3 Ni"}, "after": {"eV_against_the_top_on_the_structures_mesh": -0.06, "parting_C5–H6_Å": 1.78, "forming_H6–O17_Å": 1.01, "bonded": "C to 1 Ni (×3); C to 2 Ni; O to 3 Ni"}}, "at_the_top": {"bonds_to_the_slab_Å": {"C9–Ni(s)": [2.02], "C11–Ni(s)": [2.18, 2.33], "C13–Ni(s)": [1.94], "C15–Ni(s)": [2.11], "O17–Ni(s)": [1.89, 1.9, 1.92]}, "own_bonds_Å": {"C1–C5": 1.51, "C5–C8": 1.41, "C8–C9": 1.47, "C9–C11": 1.45, "C11–C13": 1.47, "C8–C15": 1.46, "C13–C15": 1.47, "H6–O17": 1.14}, "bader_charge_e": -0.95, "bader_charges_e": {"C1": 0.03, "C5": -0.12, "C8": -0.03, "C9": -0.12, "C11": -0.16, "C13": -0.11, "C15": -0.14, "O17": -1.01}, "work_function_eV": {"clean": 5.33, "with_it": 4.14}, "d_band_centre_of_the_bonded_atoms_when_clean_eV": -1.46, "moment_of_the_cell_μB": {"clean": 41.45, "with_it": 40.27}, "largest_move_of_a_slab_atom_Å": 0.22, "wavenumbers_cm-1": "938i 60 92 95 136 164 216 241 290 318 348 382 431 460 577 579 622 648 727 747 762 814 840 862 880 934 960 989 1007 1013 1050 1107 1157 1192 1229 1244 1270 1283 1336 1367 1436 1440 1517 2911 2952 2958 3004 3016 3034 3072 3076", "structure_Å": "C1 0.00 0.00 3.91; H2 0.29 -0.97 4.34; H3 0.76 0.27 3.16; H4 0.05 0.75 4.72; C5 -1.37 -0.07 3.29; H6 -1.13 -1.00 2.22; H7 -2.13 -0.68 3.80; C8 -1.88 1.00 2.54; C9 -3.29 1.20 2.17; H10 -4.09 0.57 2.58; C11 -3.48 2.62 1.89; H12 -4.40 3.15 2.17; C13 -2.16 3.27 1.95; H14 -2.03 4.25 2.41; C15 -1.16 2.20 2.14; H16 -0.18 2.44 2.57; O17 -0.90 -1.52 1.23; Ni(s) -3.43 1.31 0.15; Ni(s) -4.61 3.46 0.04; Ni(s) -2.12 3.52 0.02; Ni(s) -0.88 1.42 0.21; Ni(s) -0.91 -3.02 0.06; Ni(s) -2.18 -0.80 -0.01; Ni(s) 0.38 -0.77 0.05"}}, "run_times": ["a search for a fragment's poses with the learned potential PET-MAD (80 atoms): 986 s on 16 vCPUs (Intel Xeon).", "a search for a step's saddles with the learned potential PET-MAD (81 atoms): 1,662 s on 16 vCPUs (Intel Xeon).", "rev-vdW-DF2 search for a saddle and its ends in our DFT code, with the learned potential PET-MAD choosing the steps, 2 runs (81 atoms): 898 to 1,082 s each on 16 vCPUs (AMD EPYC).", "rev-vdW-DF2 relaxation of a slab in our DFT code (64 atoms): 78 s on 16 vCPUs (AMD EPYC).", "rev-vdW-DF2 single point on a slab in our DFT code, with a search for lower electronic states, 3 runs (64 to 81 atoms): 123 to 294 s each on 16 vCPUs (AMD EPYC, Intel Xeon).", "r²SCAN+rVV10 single point on a slab in our DFT code, with a search for lower electronic states, 2 runs (64 to 81 atoms): 668 to 859 s each on 16 vCPUs (AMD EPYC, Intel Xeon).", "optB88-vdW single point on a slab in our DFT code, with a search for lower electronic states, 2 runs (64 to 81 atoms): 216 to 463 s each on 16 vCPUs (AMD EPYC, Intel Xeon).", "RPBE single point on a slab in our DFT code, with a search for lower electronic states, 2 runs (64 to 81 atoms): 137 to 187 s each on 16 vCPUs (AMD EPYC, Intel Xeon).", "searches for saddles and their ends with a learned potential, and not DFT (81 atoms): 10 s on one shared H100.", "rev-vdW-DF2 force constants of an adsorbate by finite differences in our DFT code, 3 runs (81 atoms): 616 to 1,063 s each on 16 vCPUs (AMD EPYC, Intel Xeon)."]}